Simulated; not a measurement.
{"series": "Crystals in P-62m with 3 Lu, 1+2 Pd and 3 X in the primitive cell (further candidates)", "what_changes": "the element X, and at times its site or the structure's type", "about": "These values are gathered from the members' own records, and the series may have further members that aren't given here. A pair of members is compared in the methods that have both. The methods disagree on it if two put it in opposite orders, each by more than any stated margin, and it's otherwise too close to tell if one is within that margin. Signs are counted likewise. A percentage is null where the mean size is within the margin. Agreement between methods doesn't show that they're right.", "quantities": [{"quantity": "the mean ρλ at 295 K, in 1e-16 Ω m²", "methods_and_checks": ["Plane-wave PAW DFT, on perfect crystals, each at its functional's own 0 K lattice."], "members": [{"member": "LuPdAl (space group P-62m)", "note": "In RPBE the program warned that its phonons hadn't converged with their meshes. Its lattice has imaginary harmonic phonons at 295 K in r²SCAN and r²SCAN with spin–orbit coupling, of up to 1.6i meV. Whether the real crystal keeps this structure wasn't calculated. In HSE06 the program warned of a possible lower state, with a gap or unpaired spins, though true metals can get that warning too. A search of the primitive cell found none.", "r²SCAN": 12.4, "PBEsol": 12.7, "RPBE": 13.0, "r²SCAN with spin–orbit coupling": 12.5, "LAK": 12.1, "TASK": 11.9, "HSE06": 12.3}, {"member": "LuPdIn (space group P-62m)", "note": "In r²SCAN the program warned that its phonons hadn't converged with their meshes. In HSE06 the program warned of a possible lower state, with a gap or unpaired spins, though true metals can get that warning too. A search of the primitive cell found none.", "r²SCAN": 15.2, "PBEsol": 14.9, "RPBE": 15.4, "r²SCAN with spin–orbit coupling": 15.7, "LAK": 15.5, "TASK": 15.6, "HSE06": 15.7}], "agreement": {"margin": 0.05, "all methods": {"on_each_member's_sign": {"agree": 2, "disagree": 0}, "on_each_pair's_order": {"agree": 1, "disagree": 0}}, "PBEsol against r²SCAN": {"on_each_member's_sign": {"agree": 2, "disagree": 0}, "on_each_pair's_order": {"agree": 1, "disagree": 0}, "mean_difference": 0.0, "mean_absolute_difference_as_percent_of_the_mean_size": 2.2, "mean_absolute_difference_in_changes_between_members_as_percent_of_their_mean_size": 21.4}, "RPBE against r²SCAN": {"on_each_member's_sign": {"agree": 2, "disagree": 0}, "on_each_pair's_order": {"agree": 1, "disagree": 0}, "mean_difference": 0.4, "mean_absolute_difference_as_percent_of_the_mean_size": 2.9, "mean_absolute_difference_in_changes_between_members_as_percent_of_their_mean_size": 14.3}, "r²SCAN with spin–orbit coupling against r²SCAN": {"on_each_member's_sign": {"agree": 2, "disagree": 0}, "on_each_pair's_order": {"agree": 1, "disagree": 0}, "mean_difference": 0.3, "mean_absolute_difference_as_percent_of_the_mean_size": 2.2, "mean_absolute_difference_in_changes_between_members_as_percent_of_their_mean_size": 14.3}, "LAK against r²SCAN": {"on_each_member's_sign": {"agree": 2, "disagree": 0}, "on_each_pair's_order": {"agree": 1, "disagree": 0}, "mean_difference": 0.0, "mean_absolute_difference_as_percent_of_the_mean_size": 2.2, "mean_absolute_difference_in_changes_between_members_as_percent_of_their_mean_size": 21.4}, "TASK against r²SCAN": {"on_each_member's_sign": {"agree": 2, "disagree": 0}, "on_each_pair's_order": {"agree": 1, "disagree": 0}, "mean_difference": -0.05, "mean_absolute_difference_as_percent_of_the_mean_size": 3.3, "mean_absolute_difference_in_changes_between_members_as_percent_of_their_mean_size": 32.1}, "HSE06 against r²SCAN": {"on_each_member's_sign": {"agree": 2, "disagree": 0}, "on_each_pair's_order": {"agree": 1, "disagree": 0}, "mean_difference": 0.2, "mean_absolute_difference_as_percent_of_the_mean_size": 2.2, "mean_absolute_difference_in_changes_between_members_as_percent_of_their_mean_size": 21.4}}}, {"quantity": "the bulk's mean phonon-limited resistivity at 295 K, in µΩ cm", "methods_and_checks": ["Plane-wave PAW DFT, on perfect crystals, each at its functional's own 0 K lattice. The linearised Boltzmann equation was solved with harmonic phonons and their couplings from density-functional perturbation theory. It leaves out thermal expansion, anharmonicity, defects, and scattering by other electrons or by spins. A mean resistivity is that of the mean conductivity. A mean free path is the Fermi surface's ρλ over the resistivity, unless it's weighted by the current. This method missed its lab check. At room temperature the main method differed from the measured phonon-limited resistivities of 10 compounds by a factor of 1.6 on average (7 too low). Studies of one compound can differ by 70%. It differed from 16 less certain values, most of which include defects' resistance, by a factor of 1.9 on average (15 too low)."], "members": [{"member": "LuPdAl (space group P-62m)", "note": "In RPBE the program warned that its phonons hadn't converged with their meshes. Its lattice has imaginary harmonic phonons at 295 K in r²SCAN and r²SCAN with spin–orbit coupling, of up to 1.6i meV. Whether the real crystal keeps this structure wasn't calculated.", "PBEsol": 26.8, "RPBE": 28.5}, {"member": "LuPdIn (space group P-62m)", "note": "In r²SCAN the program warned that its phonons hadn't converged with their meshes.", "r²SCAN": 39.9, "PBEsol": 39.4, "RPBE": 40.4, "r²SCAN with spin–orbit coupling": 41.2}], "agreement": {"margin": 0.05, "all methods": {"on_each_member's_sign": {"agree": 2, "disagree": 0}, "on_each_pair's_order": {"agree": 1, "disagree": 0}}, "RPBE against PBEsol": {"on_each_member's_sign": {"agree": 2, "disagree": 0}, "on_each_pair's_order": {"agree": 1, "disagree": 0}, "mean_difference": 1.35, "mean_absolute_difference_as_percent_of_the_mean_size": 4.1, "mean_absolute_difference_in_changes_between_members_as_percent_of_their_mean_size": 5.6}}}, {"quantity": "the mean resistivity of a 10 nm square line with diffuse walls at 295 K, in µΩ cm", "methods_and_checks": ["Plane-wave PAW DFT, on perfect crystals, each at its functional's own 0 K lattice. Each film or square line is a flawless single crystal at 295 K, with the bulk's bands, and with walls that are assumed to scatter every electron diffusely. Grain boundaries, liners, surface states and confinement are left out, so the narrowest widths only show that model's limit. It's solved in the relaxation-time approximation, in which each state takes the transport time of the nearest patch of the Fermi surface in the bulk's full Boltzmann solution for scattering by phonons. A mean is over 192 evenly spread orientations, as for long grains in series. This model passed its lab check on elemental metals' films. With diffuse faces the main method differed from 16 measured rises in resistivity of thin single-crystal films, of 6 elemental metals and nearly all from one laboratory, by 39% on average (12 too low), where our limit for passing is 50%, and gave about half of the one magnet's. It differed from 12 less certain values by a factor of 1.5 on average. An earlier study of this model missed a stricter limit on more films. Lines are unchecked. No compound has a firm check."], "members": [{"member": "LuPdAl (space group P-62m)", "note": "In RPBE the program warned that its phonons hadn't converged with their meshes. Its lattice has imaginary harmonic phonons at 295 K in r²SCAN and r²SCAN with spin–orbit coupling, of up to 1.6i meV. Whether the real crystal keeps this structure wasn't calculated.", "PBEsol": 46.2, "RPBE": 47.2}, {"member": "LuPdIn (space group P-62m)", "note": "In r²SCAN the program warned that its phonons hadn't converged with their meshes.", "r²SCAN": 66.3, "PBEsol": 66.5, "RPBE": 66.3, "r²SCAN with spin–orbit coupling": 68.4}], "agreement": {"margin": 0.2, "all methods": {"on_each_member's_sign": {"agree": 2, "disagree": 0}, "on_each_pair's_order": {"agree": 1, "disagree": 0}}, "RPBE against PBEsol": {"on_each_member's_sign": {"agree": 2, "disagree": 0}, "on_each_pair's_order": {"agree": 1, "disagree": 0}, "mean_difference": 0.4, "mean_absolute_difference_as_percent_of_the_mean_size": 1.1, "mean_absolute_difference_in_changes_between_members_as_percent_of_their_mean_size": 5.9}}}]}